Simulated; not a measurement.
{"formula": "Al2SnTe", "space_group": "I-42d", "property": "surface energy and band edges", "of": {"face": "(1 0 1)", "termination": "half a plane of Al, with Te at 0.69 Å beneath it as cut"}, "method": {"name": "r²SCAN+rVV10 on a slab, with HSE06 for the band edges that are marked so", "program": "dft", "known_error": "In our tests on ten faces, ionisation energies were on average 0.4 eV off in HSE06 and 0.8 in r²SCAN, and up to 1.1 and 1.7 too low (MgO), and seven faces' affinities 0.3 and 0.4 eV off on average, and up to 0.9 and 1.2; the surface energy is untested."}, "notes": ["The band edges are the crystal's own, and leave out the face's states in the gap.", "The cut leaves half of one plane on each side, and a face that ends in a whole plane can have very different values.", "The cut breaks 6.9 Al–Te (2.75 Å) and 2.3 Al–Sn (2.63 Å) bonds per nm², for the two new faces together.", "The slab is bare and stoichiometric. A learned potential (PET-OMat) chose its cut and starting positions, from which r²SCAN+rVV10 relaxed it, with its middle held. A reconstruction may have been missed.", "The remaining notes are on the crystal's structure and ground state.", "The gap in r²SCAN+rVV10 is typically 20 to 30% too narrow, by our tests.", "With spin–orbit coupling a gap in r²SCAN+rVV10 is usually too narrow, so it needn't be nearer the real one than the gap without."], "caution": "Some of these results are doubtful; see the notes after them.", "values": {"surface_energy_J_per_m2": 0.75, "ionisation_energy_eV": 4.79, "electron_affinity_eV": 3.45, "ionisation_energy_hse06_eV": 4.9, "electron_affinity_hse06_eV": 3.26, "gap_at_face_eV": 0.48, "filled_surface_states_above_valence_top_eV": 0.34, "empty_surface_states_below_conduction_bottom_eV": 0.52, "tensile_surface_stress_averaged_over_directions_N_per_m": 1.5, "outer_atoms_move_out_from_slab_middle_A": {"Al": -0.85}}, "structure": {"cell": {"a": 6.21, "c": 12.451}, "sites": [["Al", "8d", 0.2336, 0.25, 0.125], ["Sn", "4a", 0, 0, 0], ["Te", "4b", 0, 0, 0.5]], "relaxed_in": "r²SCAN+rVV10", "starting_structure": "a calculated one from the Alexandria database", "slab": {"atoms": 64, "thickness_A": 22.2, "surface_cell": {"a": 6.21, "b": 13.91, "gamma": 90.0}}}, "ground_state": {"method": "r²SCAN+rVV10", "program": "dft", "energy_above_hull_meV_per_atom": 82, "magnetic_order": "none"}, "notes_on_the_results": {"notes": ["Relaxing forms new Al–Al bonds of 2.73 Å.", "It moves Al atoms by up to 1.7 Å, so the values are of a face that has rearranged, and may no longer end as it was cut.", "The values leave out spin–orbit coupling, which takes the crystal's gap from 1.34 to 1.17 eV, and can move both band edges.", "Another cut of this face gives 0.76 J/m², as the mean of its two sides.", "Another cut of this face, which the learned potential puts about as low or lower, wasn't calculated to the end or failed a check."]}, "run_times": {"this_property": ["The learned potential PET-OMat, first guess at the structure, which DFT may not use (8 atoms): 7 s on 4 vCPUs (Intel Xeon).", "The learned potential PET-OMat, screening and relaxations of candidate slabs, 3 runs (at most 128 atoms): from 52 s (1 face) to 5.0 min (13 faces) on 16 vCPUs (AMD EPYC), summing to 7.2 min.", "r²SCAN+rVV10 relaxation in a fixed cell (24 atoms, 9 k-points, cell with vacuum, 5 steps): 2.5 min on 4 vCPUs (Intel Xeon Platinum 8175M).", "r²SCAN+rVV10 single point, 2 runs: 7 s (8 atoms, 128 k-points) and 76 s (24 atoms, 16 k-points, cell with vacuum) on 4 vCPUs.", "r²SCAN+rVV10 relaxation in a fixed cell, 7 runs (cell with vacuum): from 22 s (24 atoms, 9 k-points, 7 steps) to 63 s (64 atoms, 8 k-points, 5 steps) on 16 vCPUs (AMD EPYC), summing to 5.2 min.", "r²SCAN+rVV10 single point, 17 runs: from 10 s (24 atoms, 9 k-points, cell with vacuum) to 3.4 min (64 atoms, 40 k-points, cell with vacuum) on 16 vCPUs (AMD EPYC), summing to 13 min.", "r²SCAN+rVV10 single point, 5 runs: from 10 s (8 atoms, 60 k-points) to 36 s (16 atoms, 105 k-points) on 4 vCPUs (AMD EPYC), summing to 1.8 min.", "r²SCAN+rVV10 single point with band energies, 4 runs (cell with vacuum): from 46 s (32 atoms, 25 k-points, bands at 16 k-points) to 2.5 min (64 atoms, 15 k-points, bands at 14 k-points) on 16 vCPUs (AMD EPYC), summing to 6.1 min.", "r²SCAN+rVV10 single point with band energies, 2 runs (8 atoms, bands at 1 k-point): 6 s (75 k-points) and 6 s (32 k-points) on 4 vCPUs (AMD EPYC).", "HSE06 single point with band energies (8 atoms, 75 k-points, bands at 5 k-points): 35 s on 16 vCPUs (AMD EPYC).", "HSE06 single point, 4 runs (cell with vacuum): from 49 s (24 atoms, 9 k-points) to 2.5 min (48 atoms, 6 k-points) on 16 vCPUs (AMD EPYC), summing to 6.7 min.", "Together these used 11 vCPU-hours.", "These runs were for 5 cuts of its faces together."]}}